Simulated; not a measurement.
{"material": "amorphous Si₅₂Mg₄₈ oxide", "family": "silicate glasses and oxynitrides", "design": {"base": "Si", "second": "Mg", "second_percent": 48, "third": null, "third_percent": 0, "fourth": null, "fourth_percent": 0, "nitrogen": 0}, "nominal_atomic_percent": {"Mg": 19.05, "O": 60.32, "Si": 20.63}, "method": "One cell of this glass, which learned potentials quenched from the melt and DFT then relaxed. One cell's values scatter about the glass's. Springs kept the hot anions from pairing. So fast a quench leaves more disorder than a real glass has, and the composition may really crystallise or unmix. VASP then calculated the cells in r²SCAN+rVV10 at one k-point, without spin. A cell counts as relaxed if no force is over 0.15 eV/Å. A learned potential proposes how the ions follow a strain or a field, and directions in which it slides are pinned. That can leave one cell's modulus a fifth too high. The moduli are Voigt's averages, an upper bound. Neighbours are counted within 1.32 times the cation's usual distance to its three nearest anions, and their means are over the cations. The mean bond length averages each kind of bond's median. The formation energy is from the elements' crystals and molecules, whose runs had their own cutoff and k-meshes, with no correction. The electrons' responses are plain r²SCAN's. The spectrum is of independent electrons on a finer mesh, with the empty bands raised by HSE06's shift. Tauc's line is fitted where α is 30,000 to 200,000 per cm, and no gap is given where it ends well below the cells' lowest transitions. The index is at 633 nm, from ε∞ in a finite field, with that spectrum's dispersion.", "check_against_measurements": {"summary": "Against measurements on dense films and bulk glasses of oxides and oxynitrides, this method's mean error, and its root-mean-square error in a change, were: density 1% low and 5% (45 cases); Young's modulus 18% low and 21% (29 cases); index 1% high and 3% (34 cases); dielectric constant κ 3% low and 37% (76 cases); Tauc gap 13% low and 23% (31 cases, and 1 with no value). Over amorphous materials of all sorts, they were 1% high and 2% for 50 bond lengths, and 1% high and 13% for 53 coordination numbers. No formation energy or thermal conductivity was compared.", "properties": {"density": {"bar": "met", "least_change_taken_as_resolved": "12%"}, "Young's modulus": {"bar": "missed, with an error in a change of 21% (23% among films), against a bar of 11% and 64% for predicting no change", "least_change_taken_as_resolved": "26%"}, "refractive index": {"bar": "missed, with an error in a change of 4.1% among films, against a bar of 3.5% and 19% for predicting no change", "least_change_taken_as_resolved": "7%"}, "dielectric constant κ": {"bar": "missed, with an error in a change of 37% (45% among films), against a bar of 15% and 90% for predicting no change", "least_change_taken_as_resolved": "57%"}, "Tauc gap": {"bar": "missed, with an error in a change of 23%, against a bar of 9% and 39% for predicting no change", "least_change_taken_as_resolved": "26%"}, "mean bond length": {"bar": "missed, with an error in a change of 2.7% among films, against a bar of 2% and 22% for predicting no change", "least_change_taken_as_resolved": "4%"}, "mean coordination number": {"bar": "missed, with an error in a change of 13% (15% among films), against a bar of 10% and 69% for predicting no change", "least_change_taken_as_resolved": "17%"}}}, "atoms_in_the_cell": {"Mg": 19, "O": 59, "Si": 20}, "density_g_per_cm3": 2.779, "youngs_modulus_gpa": 94.761, "mean_coordination": 4.436, "mean_bond_length_angstrom": 1.837, "formation_energy_ev_per_atom": -2.992, "static_dielectric_constant": 6.404, "refractive_index": 1.587, "tauc_gap_ev": 5.915, "bulk_modulus_gpa": 69.158, "shear_modulus_gpa": 37.26, "electronic_dielectric_constant": 2.485, "hse06_gap_between_levels_at_gamma_ev": 5.744, "failures": [], "structure_from_the_learned_potential": {"cubic_cell_side_angstrom": 10.582, "positions_angstrom": {"Mg": [[4.715, 2.642, 9.42], [1.021, 8.109, 0.661], [3.138, 4.45, 7.842], [10.395, 6.329, 4.227], [4.855, 0.278, 3.659], [8.016, 6.718, 8.538], [0.754, 3.279, 4.487], [9.96, 1.998, 1.131], [3.742, 0.012, 6.546], [7.341, 8.502, 4.021], [9.39, 8.81, 6.254], [2.291, 8.951, 3.242], [1.736, 7.72, 7.821], [3.563, 2.559, 2.673], [2.469, 5.663, 2.436], [9.79, 3.977, 7.053], [7.087, 2.667, 0.665], [8.501, 1.781, 8.741], [5.372, 6.062, 5.743]], "O": [[1.409, 4.241, 6.522], [4.548, 5.671, 10.494], [5.146, 4.02, 8.095], [3.184, 9.11, 7.747], [7.904, 9.678, 5.487], [1.486, 1.689, 0.674], [0.476, 7.784, 2.646], [4.737, 5.437, 2.492], [1.026, 6.903, 6.056], [0.065, 1.433, 5.24], [9.368, 5.787, 0.468], [0.69, 9.879, 4.163], [2.097, 6.474, 0.712], [6.509, 1.589, 9.694], [3.6, 8.123, 10.14], [6.966, 5.009, 1.186], [6.04, 4.066, 5.638], [9.445, 0.155, 9.63], [3.127, 0.086, 9.966], [10.276, 2.169, 7.767], [7.247, 9.635, 0.64], [5.213, 3.277, 0.812], [6.979, 7.201, 10.071], [8.124, 1.373, 1.616], [8.919, 5.487, 2.994], [7.806, 3.38, 7.601], [9.589, 4.327, 5.074], [6.795, 5.889, 7.176], [1.966, 0.865, 6.418], [5.445, 9.638, 9.148], [5.384, 7.906, 1.626], [10.498, 10.135, 7.268], [5.083, 2.281, 3.85], [0.618, 8.592, 9.368], [5.414, 10.391, 5.591], [6.634, 10.135, 3.075], [2.596, 3.86, 1.589], [3.343, 7.37, 3.242], [3.502, 5.681, 6.036], [2.882, 3.265, 9.5], [7.224, 1.696, 5.333], [2.06, 2.001, 3.842], [9.537, 5.223, 8.589], [1.78, 9.72, 1.482], [3.787, 0.797, 1.861], [4.652, 1.176, 7.947], [0.581, 4.0, 10.467], [10.042, 3.099, 2.819], [7.808, 7.472, 1.942], [7.42, 3.468, 3.501], [5.863, 7.183, 4.196], [1.513, 5.223, 4.116], [2.634, 6.173, 8.69], [9.354, 7.993, 4.458], [9.184, 9.799, 2.484], [8.828, 3.186, 10.354], [7.214, 0.388, 7.587], [8.968, 8.363, 8.094], [3.054, 10.314, 4.472]], "Si": [[4.873, 7.064, 2.92], [0.362, 1.091, 6.817], [9.71, 4.539, 10.027], [2.577, 0.389, 0.883], [5.317, 4.853, 1.057], [6.518, 4.261, 7.276], [6.373, 2.846, 4.59], [6.908, 0.231, 5.96], [8.238, 5.958, 1.587], [3.822, 9.404, 9.199], [10.181, 8.936, 3.387], [1.93, 5.567, 5.706], [5.95, 0.511, 8.624], [3.218, 6.548, 10.137], [1.663, 0.678, 4.695], [1.968, 3.261, 0.224], [6.767, 8.104, 0.74], [8.952, 3.945, 3.625], [7.749, 10.454, 1.957], [9.953, 9.484, 8.796]]}}, "structure_relaxed_by_dft": {"cubic_cell_side_angstrom": 10.553, "positions_angstrom": {"Mg": [[4.71, 2.628, 9.391], [0.993, 8.073, 0.675], [3.131, 4.427, 7.815], [10.353, 6.294, 4.214], [4.838, 0.264, 3.645], [7.999, 6.709, 8.508], [0.747, 3.267, 4.462], [9.936, 1.972, 1.113], [3.738, 0.005, 6.511], [7.322, 8.483, 4.017], [9.395, 8.794, 6.235], [2.271, 8.916, 3.247], [1.724, 7.699, 7.801], [3.555, 2.548, 2.668], [2.446, 5.647, 2.429], [9.768, 3.974, 7.03], [7.073, 2.67, 0.67], [8.478, 1.792, 8.728], [5.358, 6.062, 5.74]], "O": [[1.392, 4.222, 6.503], [4.529, 5.648, 10.462], [5.133, 4.006, 8.073], [3.169, 9.084, 7.713], [7.933, 9.68, 5.45], [1.48, 1.684, 0.671], [0.479, 7.744, 2.656], [4.729, 5.416, 2.493], [1.016, 6.89, 6.039], [0.058, 1.432, 5.239], [9.358, 5.8, 0.464], [0.672, 9.835, 4.187], [2.08, 6.452, 0.71], [6.504, 1.584, 9.672], [3.585, 8.097, 10.109], [6.949, 4.994, 1.167], [6.024, 4.064, 5.619], [9.428, 0.175, 9.632], [3.112, 0.085, 9.935], [10.258, 2.182, 7.771], [7.222, 9.62, 0.627], [5.194, 3.253, 0.813], [6.965, 7.171, 10.048], [8.105, 1.376, 1.617], [8.894, 5.47, 2.972], [7.793, 3.373, 7.582], [9.554, 4.309, 5.051], [6.783, 5.882, 7.157], [1.973, 0.884, 6.414], [5.435, 9.602, 9.118], [5.354, 7.888, 1.621], [10.487, 10.118, 7.27], [5.053, 2.265, 3.857], [0.617, 8.566, 9.358], [5.421, 10.346, 5.571], [6.614, 10.105, 3.067], [2.597, 3.853, 1.585], [3.325, 7.344, 3.245], [3.494, 5.657, 6.014], [2.88, 3.244, 9.469], [7.219, 1.707, 5.317], [2.048, 1.99, 3.823], [9.514, 5.229, 8.554], [1.753, 9.69, 1.49], [3.78, 0.783, 1.86], [4.652, 1.167, 7.915], [0.589, 4.005, 10.427], [10.016, 3.082, 2.796], [7.78, 7.468, 1.943], [7.381, 3.464, 3.467], [5.852, 7.17, 4.191], [1.501, 5.2, 4.103], [2.616, 6.148, 8.655], [9.309, 7.943, 4.45], [9.167, 9.765, 2.469], [8.803, 3.199, 10.327], [7.218, 0.386, 7.563], [8.943, 8.358, 8.072], [3.04, 10.276, 4.476]], "Si": [[4.856, 7.042, 2.919], [0.373, 1.104, 6.819], [9.691, 4.548, 9.995], [2.564, 0.38, 0.884], [5.298, 4.833, 1.054], [6.505, 4.254, 7.255], [6.351, 2.844, 4.572], [6.914, 0.239, 5.935], [8.211, 5.956, 1.571], [3.809, 9.376, 9.167], [10.143, 8.895, 3.39], [1.92, 5.551, 5.69], [5.951, 0.504, 8.599], [3.199, 6.523, 10.104], [1.649, 0.675, 4.691], [1.964, 3.255, 0.221], [6.734, 8.091, 0.735], [8.919, 3.927, 3.597], [7.731, 10.428, 1.95], [9.929, 9.471, 8.79]]}}, "run_times": ["melt and quench on the learned potential PET-MAD-S 1.6 (with VASP's single points, to correct its pressure), 6 runs (98 to 101 atoms): 5,096 to 6,562 s each on 4 vCPUs (AMD EPYC).", "r²SCAN+rVV10 relaxation in VASP, 6 runs (98 to 101 atoms): 242 to 387 s each on 16 vCPUs (AMD EPYC, Intel Xeon).", "r²SCAN response to a field in VASP, 4 runs (98 to 101 atoms): 448 to 1,025 s each on 16 vCPUs (AMD EPYC, Intel Xeon).", "r²SCAN+rVV10 force constants in VASP, 4 runs (98 to 101 atoms): 488 to 610 s each on 16 vCPUs (AMD EPYC).", "r²SCAN+rVV10 elastic constants in VASP, 6 runs (98 to 101 atoms): 604 to 2,092 s each on 16 vCPUs (AMD EPYC, Intel Xeon).", "HSE06 levels in VASP, 4 runs (98 to 101 atoms): 79 to 141 s each on 16 vCPUs (AMD EPYC, Intel Xeon).", "r²SCAN optical spectrum in VASP, 4 runs (98 to 101 atoms): 276 to 637 s each on 16 vCPUs (AMD EPYC, Intel Xeon).", "r²SCAN response to a field in VASP (again, by damped steps, as the Born charges had missed their sum rule) (101 atoms): 1,503 s on 16 vCPUs (AMD EPYC)."]}